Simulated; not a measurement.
{"formula": "YScGe", "space_group": "P-62m", "property": "a calculation that gave no result", "of": {"calculation": "magnetocrystalline anisotropy", "settings": {"functional": "r2SCAN", "self-consistent": false}}, "method": {"name": "magnetocrystalline anisotropy, for the crystal as relaxed in r²SCAN", "program": "dft"}, "notes": ["The remaining notes are on the crystal's structure and ground state.", "r²SCAN can give a metal moments that are too large, or that the real one lacks, and can choose the wrong order."], "structure": {"cell": {"a": 7.568, "c": 4.19}, "sites": [["Y", "3f", 0.4116, 0, 0], ["Sc", "3g", 0.7528, 0, 0.5], ["Ge", "1a", 0, 0, 0], ["Ge", "2d", "1/3", "2/3", 0.5]], "relaxed_in": "r²SCAN", "starting_structure": "a calculated one from the Alexandria database"}, "ground_state": {"method": "r²SCAN", "program": "dft", "energy_above_hull_meV_per_atom": 0, "magnetic_order": "ferromagnetic"}, "notes_on_the_results": {"notes": ["The anisotropy is not settled, since the spins' response to spin–orbit coupling could not be solved."]}, "run_times": {"this_calculation": ["r²SCAN single point with force-theorem magnetic anisotropy, stopped by an error (9 atoms, 225 k-points, spin-polarised): 40 s on 16 vCPUs (AMD EPYC)."]}}